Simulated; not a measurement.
{"formula": "CaPdF6", "space_group": "R-3", "property": "quasiparticle band gap", "method": {"name": "G₀W₀ from r²SCAN, without phonons or spin–orbit coupling, but for the values that name the coupling", "program": "dft", "known_error": "In our tests on nine compounds of Fe, Co, Ni, Ru or Pt without moments, whose gaps are under 3 eV, G₀W₀ from r²SCAN missed the measured gap by 0.25 eV on average, and was usually too wide."}, "notes": ["For the gap with spin–orbit coupling, each band edge is moved as the coupling moves it in r²SCAN.", "Excitons absorb light below this gap: in our calculations on halides by 0.1 eV in a network with a narrow gap, as in PbI₂, and by 0.5 to 2.3 eV where the gap is wide or the complexes are separate, as in NaCl, LiF and Cs₂TiBr₆.", "The DFT code gives the quasiparticle levels, and our own scripts extrapolate them in plane waves and k-points and interpolate them onto a denser mesh of k-points.", "Coordinates of k are in the reciprocal axes of the conventional cell."], "caution": "Some of these results are doubtful; see the notes after them.", "values": {"band_gap_eV": 6.22, "gap_type": "indirect, but nearly direct", "valence_top_at": "zone-boundary point k = (0.5, 0, 0.5)", "conduction_bottom_at": "zone-boundary point k = (0, 0.5, 1)", "least_direct_gap_eV": 6.24, "least_direct_gap_at": "zone-boundary point k = (0, 0.5, 1)", "numerical_error_eV": 0.07, "quasiparticle_weight_at_valence_top": 0.76, "quasiparticle_weight_at_conduction_bottom": 0.78, "gap_between_the_same_states_in_r²SCAN_eV": 2.7, "gap_between_the_same_states_with_bare_exchange_eV": 14.8, "band_gap_with_spin_orbit_eV": 6.19, "least_direct_gap_with_spin_orbit_eV": 6.22}, "structure": {"cell": {"a": 5.184, "c": 14.659}, "sites": [["Ca", "3a", 0, 0, 0], ["Pd", "3b", 0, 0, 0.5], ["F", "18f", 0.0373, 0.3653, 0.2432]], "relaxed_in": "r²SCAN", "starting_structure": "a measured one from the Crystallography Open Database"}, "ground_state": {"method": "r²SCAN", "program": "dft", "energy_above_hull_meV_per_atom": 0, "band_gap_eV": 2.7, "magnetic_order": "none"}, "notes_on_the_results": {"notes": ["Other k-points, in another valley or along a flat band, lie so near an edge in energy that whether the gap is direct is too close to tell. Taken at face value, the valence band is 0.02 eV lower at the zone-boundary point k = (0, 0.5, 1) than at the zone-boundary point k = (0.5, 0, 0.5), and the conduction band is 0.03 eV higher at a point near k = (0, 0.38, 0.43) than at the zone-boundary point k = (0, 0.5, 1).", "In r²SCAN the valence-band top is at the zone-boundary point k = (0, 0.5, 1), where G₀W₀'s band is too near its own top to tell which is higher.", "On 64 k-points, with the screening and the empty bands cut off at 100 eV, G₀W₀'s gap is an unconverged 6.06 eV. Extrapolating the mesh, from 32 and 64 points, changes that by 0.00 eV. Extrapolating the basis, by runs with harder PAW files and cutoffs of up to 260 eV on a coarser mesh, and by a remainder that is fitted to higher cutoffs in small cells, changes it by +0.17 eV. The numerical error is about ±0.07 eV, mostly from the basis.", "G₀W₀ more than doubles r²SCAN's gap, so it depends more than usual on that start. In our tests on 14 such crystals, a start from HSE06 gave 0.1 to 1.3 eV more, with a median of 0.45."]}, "run_times": {"this_property": ["G₀W₀@r²SCAN quasiparticle energies with their ground state, 6 runs (8 atoms): from 8 s (4 k-points, 293 bands, 100 eV screening cutoff) to 24 s (4×4×4 k-mesh, 293 bands, 100 eV screening cutoff) on 4 vCPUs (AMD EPYC), summing to 85 s.", "r²SCAN single point with band energies (8 atoms, 98 k-points, bands at 8 k-points): 7 s on 4 vCPUs (AMD EPYC).", "r²SCAN+SOC single point with band energies (8 atoms, 98 k-points, with a search for the band edges over many further k-points): 9 s on 16 vCPUs (AMD EPYC).", "Together these used 8.5 vCPU-minutes."]}}